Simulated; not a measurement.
{"formula": "Cs2KBi", "space_group": "P6_3/mmc", "property": "relaxed structure and formation energy", "method": {"name": "r²SCAN+rVV10", "program": "dft"}, "notes": ["A learned potential took the relaxation's first steps, and DFT finished it. No distortion of lower symmetry was looked for, except any that an order of spins or orbitals brings, so the crystal may be unstable against one.", "The values with spin–orbit coupling rest on a further run, with no atom moved. All the others leave it out.", "The hull is built from a list of measured and predicted phases of these elements, in the same method. Most of those were relaxed by a learned potential and then loosely by DFT, which in a few left the potential's cell as it was.", "Without spin–orbit coupling, which lowers free atoms of Tl, Pb, Bi and Po, the cohesive energy is too high.", "The formation energy is relative to bcc Cs, bcc K and rhombohedral Bi.", "Its two gaps alone don't show whether spin–orbit coupling has inverted the bands.", "Without spin–orbit coupling, the gap in r²SCAN+rVV10 of a compound of Pb, Bi or Po can be far wider than the real one, as it is in PbTe and Bi₂Te₃.", "With spin–orbit coupling a gap in r²SCAN+rVV10 is usually too narrow, unless the bands are inverted, so it needn't be nearer the real one than the gap without."], "caution": "Some of these results are doubtful; see the notes after them.", "structure": {"cell": {"a": 6.29, "c": 12.053}, "sites": [["Cs", "4f", "1/3", "2/3", 0.5843], ["K", "2b", 0, 0, 0.25], ["Bi", "2c", "1/3", "2/3", 0.25]], "relaxed_in": "r²SCAN+rVV10", "before_relaxation": {"source": "a calculated one, made by putting other elements into a structure from the Materials Project or the Crystallography Open Database and relaxing it with the learned potential PET-OMat", "space_group": "P6_3/mmc", "cell": {"a": 6.449, "c": 12.341}, "sites": [["Cs", "4f", "1/3", "2/3", 0.5845], ["K", "2b", 0, 0, 0.25], ["Bi", "2c", "1/3", "2/3", 0.25]]}}, "values": {"formation_energy_eV_per_atom": -0.534, "energy_above_hull_meV_per_atom": 11, "cohesive_energy_eV_per_atom": 1.79, "band_gap_eV": 0.31, "gap_is_direct": false, "least_direct_gap_eV": 0.45, "density_g_per_cm3": 4.13, "volume_Å3_per_atom": 51.63, "magnetic_order": "none", "formation_energy_with_spin_orbit_eV_per_atom": -0.53, "band_gap_with_spin_orbit_eV": 0.07, "least_direct_gap_with_spin_orbit_eV": 0.07, "dimensions_of_bonding": 3, "is_polar": false, "nearest_neighbours_Å": {"K–Bi": 3.63, "Cs–Cs": 3.99}, "neighbours": {"Cs": "4 Cs (1 at 3.99 and 3 at 4.16 Å), 4 Bi (1 at 4.03 and 3 at 4.14 Å) and 3 K at 4.14 Å", "K": "3 Bi at 3.63 Å and 6 Cs at 4.14 Å", "Bi": "3 K at 3.63 Å and 8 Cs (2 at 4.03 and 6 at 4.14 Å)"}, "lowest_mixture_of_other_formulas": [{"formula": "Cs3Bi", "space_group": "Fm-3m", "share_of_atoms": 0.5, "formation_energy_eV_per_atom": -0.538, "structure_is_from": "the Materials Project"}, {"formula": "CsK2Bi", "space_group": "Fm-3m", "share_of_atoms": 0.5, "formation_energy_eV_per_atom": -0.552, "structure_is_from": "the Materials Project"}], "energy_above_that_mixture_meV_per_atom": 11}, "notes_on_the_results": {"notes": ["With a gap as narrow as this crystal's, r²SCAN+rVV10 can put the wrong valley lowest, as it does in Ge.", "Learned potentials relaxed some other structures of this formula and put them higher, and DFT didn't calculate them. The nearest is in space group Fm-3m, and is estimated to lie about 80 meV per atom higher.", "The relaxed crystal is itself among the listed phases, one from OQMD.", "No moments survive from a start with parallel spins.", "The band gap is indirect, from M to Γ. The least direct gap lies at Γ."], "on_the_method": {"known_error": "On compounds with a large volume per atom in our tests, it missed measured formation enthalpies by 0.06 eV per atom and volumes by 1.7% on average. Its competing phases and elements may have used any of our builds. Put on one zero, their energies agreed within 0.13 meV per atom in nine of ten, but about one magnetic run in fifty ended in another state."}}, "run_times": {"relaxation_and_ground_state": ["The learned potential PET-MAD, first guess at the structure, which DFT may not use (8 atoms): 11 s on 4 vCPUs (Intel Xeon).", "r²SCAN+rVV10 single point, 4 runs (8 atoms, 32 k-points): from 5 s to 18 s (spin-polarised, light settings) on 4 vCPUs, summing to 49 s.", "r²SCAN+rVV10 relaxation (8 atoms, 75 k-points, 5 steps): 24 s on 4 vCPUs (Intel Xeon).", "r²SCAN+rVV10 relaxation (8 atoms, 108 k-points, 2 steps): 8 s on 16 vCPUs (Intel Xeon).", "r²SCAN+rVV10 single point with band energies (8 atoms, 75 k-points, bands at 56 k-points): 9 s on 16 vCPUs (Intel Xeon).", "r²SCAN+rVV10 single point with band energies (8 atoms, 75 k-points, bands at 18 k-points): 8 s on 4 vCPUs (AMD EPYC).", "r²SCAN+rVV10+SOC single point with band energies, 2 runs (8 atoms, 32 k-points): 9 s (with a search for the band edges over many further k-points) and 10 s (bands at 9 k-points) on 16 vCPUs (Intel Xeon).", "Together these used 16 vCPU-minutes."]}}